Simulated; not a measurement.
{"formula": "Ca3MoN3", "space_group": "P6_3/m", "property": "Bader charges", "method": {"name": "r²SCAN, with Bader's analysis of the density", "program": "our DFT code", "known_error": "In our tests on over 100 crystals, our DFT code's and VASP's mean charges of an element differed by 0.01 e in the median, and by about 0.3 e at most, in perchlorates, where our DFT code's match a calculation with all the electrons."}, "notes": ["A Bader charge is not an oxidation state: in a salt it's usually smaller, and in an alloy it also counts how the atoms share the space.", "Our own script averages the atoms' charges, and gives any maximum of the density on a bond between two like atoms of a non-metal or metalloid to those atoms.", "Electrons between the atoms, as in an electride, count as an atom's unless the density has a maximum there.", "The remaining notes are on the crystal's structure and ground state.", "r²SCAN can give a metal moments that are too large, or that the real one lacks, and can choose the wrong order."], "caution": "The crystal's structure or ground state is in some doubt; see the notes after the results.", "values": {"mean_charges_e": {"Ca": 1.41, "Mo": 1.07, "N": -1.74}, "mean_basin_volumes_Å3": {"Ca": 14.1, "Mo": 21.2, "N": 19.2}, "electrons_outside_the_atoms_per_formula_unit": 0.09}, "structure": {"cell": {"a": 7.502, "c": 5.055}, "sites": [["Ca", "6h", 0.3453, 0.1072, 0.25], ["Mo", "2c", "1/3", "2/3", 0.25], ["N", "6h", 0.1231, 0.7291, 0.25]], "relaxed_in": "r²SCAN", "starting_structure": "a calculated one from the Materials Project"}, "ground_state": {"method": "r²SCAN", "program": "our DFT code", "energy_above_hull_meV_per_atom": 66, "magnetic_order": "ferromagnetic", "kind_of_order_is_decided_in_this_method": false}, "notes_on_the_results": {"notes": ["The density has maxima away from the nuclei, whose 0.09 electrons per formula unit belong to no atom.", "The remaining notes are on the crystal's structure and ground state.", "The crystal lies 66 meV per atom above another structure of this formula, one built by analogy with a form of Ca₃CrN₃, in space group Cmcm.", "The magnetic order is undecided, since no order with opposed spins was tried."]}, "run_times": {"this_property": ["Our DFT code, r²SCAN single point with Bader charges (14 atoms, 490 k-points, spin-polarised): 25 s on 16 vCPUs (AMD EPYC)."]}}